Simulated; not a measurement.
{"property": "binding energies and charge levels of a defect pair", "host": "zinc-blende GaSb", "formula": "GaSb", "space_group": "F-43m", "defect": "Si on a site of Sb next to a vacancy of Ga", "symbol": "Si_Sb–v_Ga", "method": "The defects' values and the gaps are calculated by DFT, and not measured. The main ones are the hybrid HSE06's, with r²SCAN's beside them where those were obtained. The program is the DFT code, a plane-wave PAW code, at 420 eV, with one mean-value k-point in each supercell. In every functional the cell is held at r²SCAN's lattice, and the host's sites and the distances between them are r²SCAN's. At each charge r²SCAN relaxed many starts in the small cell (sites, bonds made or broken, spins and random moves), and the best of those in the main cell. HSE06 then relaxed the best few at the charges that might be stable, with further starts where a carrier might settle on one atom. In the main cell the lowest states' energies add r²SCAN's change from that k-point to a 2×2×2 mesh. Charged cells have Kumagai and Oba's correction (Phys. Rev. B 89, 195205), by our own code, with the static permittivity. Band edges are the perfect crystal's in the same functional, a hybrid's from a coarse mesh plus r²SCAN's change to a fine one, and they aren't shifted to the measured gap. As a check of the size, r²SCAN's lowest structures were relaxed again in the large cell. There is no spin–orbit coupling, dispersion term or vibrational energy. Each run's spin is collinear and fixed. Open shells with no net spin were tried only on dangling bonds in a covalent crystal, or where some moments had turned over by themselves. Holes on separate anions were mostly tried only with parallel spins, so their net spin is undecided.", "known_error": "Against 60 measured levels of pairs, most of them in Si and none a deep one in an oxide, this method's HSE06 missed by 0.09 eV on average and by at most 0.42, so close levels or spins may be in the wrong order, and 14 of the 60 came out metastable or at or beyond a band's edge. Against 18 measured binding energies HSE06 missed by 0.21 eV on average and by at most 0.74, nearly always binding too strongly. Other functionals' values weren't checked against measurements. Levels in wide-gap oxides and nitrides are probably less sure, since they move with the share of exact exchange. The large cell moved about 95% of r²SCAN's levels and bindings by 0.09 eV or less, though it tends to move a layered host's further. Searching 61 defects again, with three times the random moves, found a lower state in HSE06 for 5 of them, by 0.2 to 0.5 eV, and at 7 of 183 stable charges.", "definitions": "The two parts are nearest neighbours of their kinds of site, and an interstitial lies beside its partner or on an atom beside it. A binding energy is the separate parts' energy less the pair's, so it's positive where they attract. At a fixed charge the parts share it in the cheapest way that their counted states allow, which may leave a hole (h⁺) or an electron (e⁻) to the crystal. At a given Fermi level each has its own stable charge, and electrons come and go at that level. A neutral defect is the lowest of its neutral state and its charged ones with their carriers given to the crystal, at the band's edge or self-trapped. Each charge has the lowest sites, shape and spin that were found for it, so a level may join states on unlike sites. Levels are thermodynamic. Stable charges, structures and unlabelled values are HSE06's. A level at or just beyond an edge is of a localised state, and may lie inside the real gap, above all where HSE06's is too narrow. Another functional's values are for the same charges, from its own valence band, and may lie outside its own gap. They're left out where no such state was obtained in it, or its lowest isn't counted. A state isn't counted if a carrier has over 30% of its weight spread on the far half of the atoms, so shallow, hydrogen-like levels are missing, and such a donor or acceptor shows as charged across the gap. Nor is one in which the host breaks down at an extreme charge, by joining its anions with more holes than the parts bring or by further atoms leaving their sites, though most that have a milder charge's shape do count, as do most pairs with v_O at +2. Such states weren't searched in full. A state's energy is its cell's less the perfect cell's, with its electrons exchanged at the valence band's top and no reservoir for its atoms. Its nearest atoms are in Å from its middle. An atom's moment is the spin in its share of the cell, which can be a neighbour's dangling bond's. A small v is a vacancy.", "notes_with_values_in_HSE06_unless_they_name_another_method": ["Some of these results are doubtful; see the notes after them."], "band_gap_eV": {"HSE06": 0.76, "r2SCAN": 0.41}, "binding_energies": {"at_fixed_charge": [{"reaction": "Si_Sb(-1) + v_Ga(-1) + h⁺ → Si_Sb–v_Ga(-1)", "binding_eV": {"HSE06": -0.05}}, {"reaction": "Si_Sb(-1) + v_Ga(-1) → Si_Sb–v_Ga(-2)", "binding_eV": {"HSE06": -0.29}}, {"reaction": "Si_Sb(-1) + v_Ga(-2) → Si_Sb–v_Ga(-3)", "binding_eV": {"HSE06": -0.62, "r2SCAN": -0.68, "r2SCAN_in_the_large_cell": -0.68}}], "by_fermi_level_in_HSE06": [{"fermi_level": "the valence band's top", "reaction": "Si_Sb(-1) + v_Ga(-1) → Si_Sb–v_Ga(-1) + e⁻", "binding_eV": {"HSE06": -0.05}}, {"fermi_level": "mid-gap", "reaction": "Si_Sb(-1) + v_Ga(-2) → Si_Sb–v_Ga(-2) + e⁻", "binding_eV": {"HSE06": -0.4}}, {"fermi_level": "the conduction band's bottom", "reaction": "Si_Sb(-1) + v_Ga(-3) → Si_Sb–v_Ga(-3) + e⁻", "binding_eV": {"HSE06": -0.98}}], "between_neutral_defects_in_HSE06": {"binding_eV": {"HSE06": -0.05}, "with_their_carriers_in_the_crystal": ["Si_Sb–v_Ga(-1)", "Si_Sb(-1)", "v_Ga(-1)"]}}, "stable_charges_in_HSE06": [-1, -2, -3], "charge_transition_levels": [{"transition": "(-1/-2)", "above_valence_band_eV": {"HSE06": 0.24}, "below_conduction_band_in_HSE06_eV": 0.52}, {"transition": "(-2/-3)", "above_valence_band_eV": {"HSE06": 0.6, "r2SCAN": 0.41, "r2SCAN_in_the_large_cell": 0.44}, "below_conduction_band_in_HSE06_eV": 0.15}], "parts_alone": {"Si_Sb": {"stable_charges_in_HSE06": [-1], "charge_transition_levels": []}, "v_Ga": {"stable_charges_in_HSE06": [-1, -2, -3], "charge_transition_levels": [{"transition": "(-1/-2)", "above_valence_band_eV": {"HSE06": 0.27}, "below_conduction_band_in_HSE06_eV": 0.49}, {"transition": "(-2/-3)", "above_valence_band_eV": {"HSE06": 0.4, "r2SCAN": 0.32, "r2SCAN_in_the_large_cell": 0.32}, "below_conduction_band_in_HSE06_eV": 0.35}]}}, "states": [{"method": "HSE06, with r²SCAN's change to the finer mesh in its energy", "charge": -1, "stable_for_fermi_levels_eV": [0.0, 0.24], "net_spin_μB": 1, "structure": "One Si lies 0.43 Å from a 4-fold site of Sb, with 3 Ga at 2.43 Å. A 4-fold site of Ga is empty, 3.08 Å from the Si. Its largest moments, in μB, are 0.19 on Sb and 0.19 on Sb.", "energy_eV": {"HSE06": 9640.02}, "of_which_Kumagai_Oba_correction_eV": 0.155, "nearest_atoms": ["Si 0.89 0.89 0.89", "Sb -2.19 0.44 -2.19", "Sb 0.47 -2.27 -2.20", "Sb -2.21 -2.27 0.47", "Ga 2.09 -0.84 2.09", "Ga 2.08 2.09 -0.85", "Ga -0.85 2.09 2.08"], "next_state_found": {"method": "HSE06", "higher_by_eV": {"HSE06": 0.31}, "net_spin_μB": 3, "structure": "One Si lies on a 4-fold site of Sb, with 3 Ga at 2.42 Å. A 4-fold site of Ga is empty, 2.76 Å from the Si. Its largest moments, in μB, are 0.64 on Si, 0.27 on Sb, 0.27 on Sb and 0.27 on Sb."}}, {"method": "HSE06, with r²SCAN's change to the finer mesh in its energy", "charge": -2, "stable_for_fermi_levels_eV": [0.24, 0.6], "net_spin_μB": 0, "structure": "One Si lies 0.40 Å from a 4-fold site of Sb, with 3 Ga at 2.43 Å. A 4-fold site of Ga is empty, 3.06 Å from the Si.", "energy_eV": {"HSE06": 9640.259}, "of_which_Kumagai_Oba_correction_eV": 0.417, "nearest_atoms": ["Si 0.88 0.88 0.88", "Sb -2.19 0.46 -2.19", "Sb 0.49 -2.18 -2.20", "Sb -2.20 -2.18 0.50", "Ga 2.09 -0.84 2.09", "Ga 2.08 2.08 -0.86", "Ga -0.86 2.08 2.08"], "next_state_found": {"method": "HSE06, with r²SCAN's change to the finer mesh in its energy", "higher_by_eV": {"HSE06": 0.22}, "net_spin_μB": 2, "structure": "One Si lies on a 4-fold site of Sb, with 3 Ga at 2.42 Å. A 4-fold site of Ga is empty, 2.74 Å from the Si. Its largest moments, in μB, are 0.62 on Si, 0.21 on Sb and 0.19 on Sb."}}, {"method": "HSE06, with r²SCAN's change to the finer mesh in its energy", "charge": -3, "stable_for_fermi_levels_eV": [0.6, 0.76], "net_spin_μB": 1, "structure": "One Si lies on a 4-fold site of Sb, with 3 Ga at 2.42 Å. A 4-fold site of Ga is empty, 2.74 Å from the Si. Its largest moments, in μB, are 0.61 on Si.", "energy_eV": {"HSE06": 9640.861}, "of_which_Kumagai_Oba_correction_eV": 0.81, "nearest_atoms": ["Si 0.79 0.79 0.79", "Sb -2.09 0.54 -2.09", "Sb -2.12 -2.10 0.56", "Sb 0.56 -2.10 -2.11", "Ga 2.14 2.14 -0.70", "Ga -0.70 2.14 2.14", "Ga 2.14 -0.69 2.14"]}], "search": {"charges_tried": [-6, -5, -4, -3, -2, -1, 0], "r2SCAN_relaxations_in_the_small_cell": 353, "r2SCAN_relaxations_in_the_main_cell": 63, "HSE06_relaxations": 8}, "host_crystal": {"lattice": "relaxed in r²SCAN", "primitive_cell_Å": ["3.0663 -3.0663 0.0000", "-3.0662 0.0000 -3.0659", "3.0663 3.0663 0.0000"], "atoms_Å": ["Ga 3.0663 3.0663 0.0000", "Sb 1.5332 -1.5332 -1.5330"], "static_permittivity_in_r2SCAN_xx_yy_zz": [16.8, 16.8, 16.8], "supercells": {"small": {"atoms": 64, "nearest_image_Å": 12.3}, "main": {"atoms": 216, "nearest_image_Å": 18.4, "matrix": [[3, 6, 3], [3, 0, 3], [3, 0, -3]], "k_point": [0.23, -0.23, -0.25]}, "large": {"atoms": 384, "nearest_image_Å": 24.5}}}, "notes_on_the_results": {"notes_with_values_in_HSE06_unless_they_name_another_method": ["In r²SCAN, at some Fermi levels, the atoms of Si_Sb–v_Ga are lower as another defect of charge -1, which isn't counted. There: One Ga lies 0.38 Å from a 4-fold site of Sb, with 1 Si at 2.45 Å and 2 Ga at 2.46 Å. One Si lies on a 4-fold site of Ga, with 1 Ga at 2.45 Å and 3 Sb at 2.63 to 2.64 Å. A 4-fold site of Ga is empty, 3.03 Å from the Ga and 4.27 Å from the Si. Those two atoms are 2.45 Å apart. Its largest moments, in μB, are 0.10 on Sb and 0.10 on Sb.", "v_Ga(-1) has another spin within 0.1 eV, so its spin is undecided.", "v_Ga(0) has a state whose carrier is too diffuse for this cell (33% of it is on the far half of the atoms), which isn't counted. As the cell gives it, it would be stable by up to 0.13 eV, so a level near that band may be missing."]}, "run_times": ["search of many r²SCAN relaxations, four at a time, in the small cell, 12 runs (63 to 64 atoms): 566 to 2,877 s each on 16 vCPUs (AMD EPYC).", "r²SCAN relaxation, in the main cell, 65 runs: 6 to 30 s each on one H100.", "HSE06 band edges, in the primitive cell (2 atoms): 10 s on 32 vCPUs (AMD EPYC).", "r²SCAN band edges, in the primitive cell, 2 runs (2 atoms): 6 to 26 s each on 32 vCPUs (AMD EPYC).", "HSE06 relaxation, in the main cell, 9 runs: 19 to 80 s each on one H100.", "r²SCAN single point, in the main cell on 2×2×2 k-points, 13 runs: 12 to 25 s each on one H100.", "r²SCAN single point, in the main cell, 4 runs: 5 to 9 s each on one H100.", "r²SCAN relaxation, in the large cell, 4 runs: 14 to 37 s each on one H100."]}